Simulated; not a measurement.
{"formula": "Mg5AgIn", "space_group": "P4/mmm", "property": "electric field gradients and quadrupole couplings", "method": {"name": "r²SCAN", "program": "dft", "known_error": "In our tests on 74 crystals, 83 quadrupole couplings of various elements lay typically 10% from the measured ones, and within 25% four times in five, though small ones can be far off."}, "notes": ["The gradients are for atoms at rest. Vzz is the tensor's principal value of largest size. A coupling is the size of eQVzz/h, for the isotope's tabulated quadrupole moment Q (Stone, IAEA, INDC(NDS)-0833, 2021). A site's number counts its element's sites in the structure's order.", "Spin–orbit coupling is left out, which can move the gradients at and beside In. In our tests it moved some heavy elements' by next to nothing, and Bi's in Bi₂Se₃ by over half."], "caution": "Some of these results are doubtful; see the notes after them.", "structure": {"cell": {"a": 4.569, "c": 7.527}, "sites": [["Mg", "1a", 0, 0, 0], ["Mg", "4i", 0, 0.5, 0.2874], ["Ag", "1d", 0.5, 0.5, 0.5], ["In", "1c", 0.5, 0.5, 0]], "relaxed_in": "r²SCAN", "starting_structure": "a calculated one from the Alexandria database"}, "values": {"sites": {"Mg1": {"Vzz_1e21_V_per_m2": -0.73, "asymmetry": 0.0, "isotope": "25Mg", "quadrupole_coupling_size_MHz": 3.53, "highest_NQR_line_MHz": 1.06}, "Mg2": {"Vzz_1e21_V_per_m2": -0.7, "asymmetry": 0.85, "isotope": "25Mg", "quadrupole_coupling_size_MHz": 3.38, "highest_NQR_line_MHz": 0.917}, "Ag": {"Vzz_1e21_V_per_m2": 3.34, "asymmetry": 0.0}, "In": {"Vzz_1e21_V_per_m2": 6.07, "asymmetry": 0.0, "Vzz_axis": "along c", "isotope": "115In", "quadrupole_coupling_size_MHz": 113, "highest_NQR_line_MHz": 18.9}}}, "ground_state": {"method": "r²SCAN", "program": "dft", "energy_above_hull_meV_per_atom": 73, "magnetic_order": "none"}, "notes_on_the_results": {"notes": ["At In, a coarser mesh of k-points changes the gradient by 6%.", "By Löwdin's projections, In's p orbital along the axis of Vzz holds 1.16 electrons, and the two across it 1.25 each on average. These counts move charge from anions to cations, so they compare only between sites with like neighbours, and to about 0.03 electron. In our tests an imbalance of under 0.2 electron followed the gradient poorly.", "At Mg1, Mg2 and Ag, a coarser mesh of k-points may change the gradient by up to a quarter, or by 0.04 × 10²¹ V/m² where it is small.", "Where the asymmetry is near 1, Vzz's sign and axis say little."]}, "run_times": {"this_property": ["r²SCAN single point with electric field gradients (7 atoms, 2,592 k-points): 10 s on 16 vCPUs (AMD EPYC).", "r²SCAN single point with electric field gradients (7 atoms, 1,210 k-points): 16 s on 4 vCPUs (AMD EPYC).", "r²SCAN single point (7 atoms, 576 k-points): 19 s on 4 vCPUs (Intel Xeon).", "Together these used 5.0 vCPU-minutes."]}}